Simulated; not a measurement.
{"formula": "Ba2Ca2Bi2O", "space_group": "I4/mmm", "property": "relaxed structure and formation energy", "method": {"name": "r²SCAN+rVV10", "program": "our DFT code", "known_error": "On compounds with a large volume per atom in our tests, it missed measured formation enthalpies by 0.06 eV per atom and volumes by 1.7% on average. Its competing phases and elements may have used one too. Put on one zero, their energies agreed within 0.13 meV per atom in nine of ten, but about one magnetic run in fifty ended in another state."}, "notes": ["A learned potential took the relaxation's first steps, and DFT finished it. No distortion of lower symmetry was looked for, except any that an order of spins or orbitals brings, so the crystal may be unstable against one.", "The values with spin–orbit coupling rest on a further run, with no atom moved. All the others leave it out. In our tests on six compounds, our DFT code and VASP differed by 0.01 eV per atom on average in the coupling's effect on the formation energy.", "The hull is built from a list of measured and predicted phases of these elements, in the same method. Most of those were relaxed by a learned potential and then loosely by DFT, which in a few left the potential's cell as it was.", "Without spin–orbit coupling, which lowers free atoms of Tl, Pb, Bi and Po, the cohesive energy is too high.", "The formation energy is relative to bcc Ba, fcc Ca, rhombohedral Bi and O₂ molecules.", "Our list of phases has no other structure of this formula, so none was compared.", "Its two gaps alone don't show whether spin–orbit coupling has inverted the bands.", "Without spin–orbit coupling, the gap in r²SCAN+rVV10 of a compound of Pb, Bi or Po can be far wider than the real one, as it is in PbTe and Bi₂Te₃.", "With spin–orbit coupling a gap in r²SCAN+rVV10 is usually too narrow, unless the bands are inverted, so it needn't be nearer the real one than the gap without."], "caution": "Some of these results are doubtful; see the notes after them.", "values": {"formation_energy_eV_per_atom": -1.807, "energy_above_hull_meV_per_atom": 0, "cohesive_energy_eV_per_atom": 4.21, "band_gap_eV": 0.65, "gap_is_direct": true, "least_direct_gap_eV": 0.65, "density_g_per_cm3": 6.04, "volume_Å3_per_atom": 31.0, "magnetic_order": "none", "formation_energy_with_spin_orbit_eV_per_atom": -1.791, "band_gap_with_spin_orbit_eV": 0.1, "least_direct_gap_with_spin_orbit_eV": 0.1, "dimensions_of_bonding": 3, "is_polar": false, "nearest_neighbours_Å": {"Ca–O": 2.47, "Ba–O": 2.92, "Ca–Bi": 3.36}, "neighbours": {"Ba": "1 O at 2.92 Å and 5 Bi (4 at 3.55 and 1 at 3.71 Å)", "Ca": "2 O at 2.47 Å (180° apart) and 4 Bi at 3.36 Å", "Bi": "4 Ca at 3.36 Å and 5 Ba (4 at 3.55 and 1 at 3.71 Å)", "O": "4 Ca at 2.47 Å and 2 Ba at 2.92 Å [OCa₄Ba₂ octahedron]"}, "shortest_distances_of_other_pairs_Å": {"Ca–Ca": 3.49, "Ba–Ca": 3.82}, "lowest_mixture_of_other_formulas": [{"formula": "Ba3Bi2", "space_group": "I-42d", "share_of_atoms": 0.476, "formation_energy_eV_per_atom": -1.177, "structure_is_by_analogy": true}, {"formula": "Ca4Bi2O", "space_group": "I4/mmm", "share_of_atoms": 0.333, "formation_energy_eV_per_atom": -1.757, "structure_is_from": "the Materials Project"}, {"formula": "CaO", "space_group": "Fm-3m", "share_of_atoms": 0.191, "formation_energy_eV_per_atom": -3.28, "structure_is_from": "the Materials Project"}], "energy_above_that_mixture_meV_per_atom": -37}, "structure": {"cell": {"a": 4.935, "c": 17.82}, "sites": [["Ba", "4e", 0, 0, 0.1639], ["Ca", "4c", 0, 0.5, 0], ["Bi", "4e", 0, 0, 0.372], ["O", "2a", 0, 0, 0]], "relaxed_in": "r²SCAN+rVV10", "before_relaxation": {"source": "a calculated one, made by putting other elements into a structure from the Materials Project or the Crystallography Open Database and relaxing it with the learned potential PET-OMat", "space_group": "I4/mmm", "cell": {"a": 4.983, "c": 18.143}, "sites": [["Ba", "4e", 0, 0, 0.1643], ["Ca", "4c", 0, 0.5, 0], ["Bi", "4e", 0, 0, 0.3719], ["O", "2a", 0, 0, 0]]}}, "notes_on_the_results": {"notes": ["With a gap as narrow as this crystal's, r²SCAN+rVV10 can put the wrong valley lowest, as it does in Ge.", "The relaxed crystal is itself among the listed phases, one from OQMD.", "No moments survive from a start with parallel spins.", "The band gap is direct, at the zone-boundary point k = (0, 0, 1). Here k is in the reciprocal axes of the conventional cell."]}, "run_times": {"relaxation_and_ground_state": ["The learned potential PET-MAD, first guess at the structure, which DFT may not use (7 atoms): 8 s on 4 vCPUs (AMD EPYC).", "Our DFT code, r²SCAN+rVV10 single point, 3 runs (7 atoms): from 5 s (75 k-points) to 10 s (75 k-points, spin-polarised) on 4 vCPUs (AMD EPYC), summing to 22 s.", "Our DFT code, r²SCAN+rVV10 relaxation (7 atoms, 100 k-points, 5 steps): 13 s on 4 vCPUs (AMD EPYC).", "Our DFT code, r²SCAN+rVV10 single point with band energies, 2 runs (7 atoms, 100 k-points): 6 s (bands at 3 k-points) and 16 s (bands at 61 k-points) on 4 vCPUs (AMD EPYC).", "Our DFT code, r²SCAN+rVV10+SOC single point with band energies, 2 runs (7 atoms, 75 k-points): 8 s (bands at 6 k-points) and 8 s (with a search for the band edges over many further k-points) on 16 vCPUs (AMD EPYC).", "Together these used 8.6 vCPU-minutes."]}}